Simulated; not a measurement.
{"formula": "Ta2MoCo9", "space_group": "P4/mmm", "property": "magnetocrystalline anisotropy and orbital moments", "method": {"name": "r²SCAN with spin–orbit coupling, in the projected form, by second variation, summed by tetrahedra, without the spins' canting", "program": "dft", "known_error": "On 20 ferromagnetic metals in our tests, given their measured structures and orders, it had the measured easy direction for 16 and the anisotropy constant within a factor of two for 10, but another order can reverse its sign. r²SCAN has no unique form for spins that can tilt. On 60 random magnets with small cells, in the DFT code but with smearing, older PAW data and coarser k-meshes, the spin–orbit part in its multicollinear form, which we trust less, differed from the projected form's by a median of 21%, and had the other sign for 6."}, "notes": ["With so heavy an element, second variation can be a third off a self-consistent result.", "The anisotropy is for 0 K, and includes the dipolar energy. We haven't tested the orbital moments against measurements.", "An element's sites are numbered as they come in the structure.", "The remaining notes are on the crystal's structure and ground state.", "r²SCAN puts the magnetic metals Cr, Fe and Co too low in energy beside many of their compounds, so one that has been made can seem unstable, most of all where that element is among its competing phases.", "r²SCAN can give a metal moments that are too large, or that the real one lacks, and can choose the wrong order."], "caution": "The crystal's structure or ground state is in some doubt; see the notes after the results.", "structure": {"cell": {"a": 3.6, "c": 10.785}, "sites": [["Ta", "2g", 0, 0, 0.3325], ["Mo", "1a", 0, 0, 0], ["Co", "1c", 0.5, 0.5, 0], ["Co", "2e", 0, 0.5, 0.5], ["Co", "2h", 0.5, 0.5, 0.3307], ["Co", "4i", 0, 0.5, 0.161]], "relaxed_in": "r²SCAN", "starting_structure": "a calculated one from the Alexandria database"}, "values": {"anisotropy_constant_MJ_per_m3": -0.072, "anisotropy_energy_meV_per_magnetic_atom": -0.007, "easy_plane_at_right_angles_to": "c", "direction_is_clear_of_the_k_point_error": true, "field_that_turns_it_out_of_the_plane_T": 0.49, "spin_magnetisation_T": 0.38, "orbital_moments_μB": {"spins along c": {"Ta": -0.007, "Mo": 0.004, "Co1": 0.025, "Co2": 0.031, "Co3": 0.034, "Co4": 0.022}, "spins along a": {"Ta": -0.008, "Mo": 0.005, "Co1": 0.025, "Co2": 0.033, "Co3": 0.028, "Co4": 0.024}}}, "ground_state": {"method": "r²SCAN", "program": "dft", "energy_above_hull_meV_per_atom": 80, "magnetic_order": "ferromagnetic", "kind_of_order_is_decided_in_this_method": false}, "notes_on_the_results": {"notes": ["Spin–orbit coupling is added to the collinear state by second variation. In r²SCAN the spin moments within atomic spheres are Ta −0.25, Mo −0.34, Co1 0.73, Co2 0.80, Co3 0.74, Co4 0.66 μB. The magnetic atoms are taken to be those of Co1, Co2, Co3 and Co4.", "The spins lie in the plane at right angles to c. Along c they cost 0.0070 meV per magnetic atom more, so K = −0.072 MJ/m³, to within about 0.026 from the k-points and how they are summed.", "In meV per magnetic atom, the energy along a less that along c is made of −0.0089 from spin–orbit coupling in second variation with smearing, +0.0018 from removing the smearing and +0.0001 from the dipolar fields between the atoms (without a sample's shape). Half the change in each element's spin–orbit energy is Ta −0.0050, Mo −0.0023, Co +0.0037. That splits what two elements cause together equally between them, and would add up to the first part if second order were exact. Here the shares add up to −0.0036, which is far from it, so they are at best a rough guide to which element causes the anisotropy.", "Orbital moments are means over a site's atoms, projected on orthogonalised (Löwdin) atomic orbitals, in second variation, and positive where parallel to the atom's spin.", "As a magnet it has no easy axis, and so no magnetic hardness.", "The dipolar part is summed over the spin density of the run without spin–orbit coupling. It leaves out each atom's field on itself, taking an atom to be all the points that lie nearest to it.", "In its projected form, r²SCAN sees the spin density only along the direction that is being tested, so a tilt of the spins away from that direction has no exchange field. Symmetry lets the spins cant when they lie along some of these directions. The projected form leaves out the energy of that canting, which can exceed the whole anisotropy, and reverse its sign.", "By the DFT code's own check, second variation's spin–orbit part may be off even in sign, through terms of higher order in the coupling or too coarse a k-mesh.", "The finest k-mesh has 7,776 points. The directions' energies are summed on it by tetrahedra, which have no smearing but converge more slowly with the k-mesh. The density, the spin and orbital moments and the elements' shares have a Gaussian smearing of 0.1 eV. The PAW data and the cutoff, of 561 eV, are the defaults of the DFT code.", "The remaining notes are on the crystal's structure and ground state.", "The magnetic order is undecided, since the lowest states are too close to rank with confidence."]}, "run_times": {"this_property": ["r²SCAN single point (12 atoms, 288 k-points, spin-polarised): 24 s on 4 vCPUs (Intel Xeon).", "NumPy and SciPy, dipolar sum over the spin density: 4 s on 4 vCPUs (Intel Xeon).", "r²SCAN single point with force-theorem magnetic anisotropy, continued from the converged state, 2 runs (12 atoms, 288 k-points, spin-polarised): 4.7 min (2,304-point k-mesh for the non-self-consistent bands) and 10 min (7,776-point k-mesh for the non-self-consistent bands) on 4 vCPUs (Intel Xeon).", "Together these used 61 vCPU-minutes."]}}